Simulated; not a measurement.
{"property": "formation energy and charge levels of a defect in a 2D semiconductor or insulator", "host": "monolayer PdSe₂ (pentagonal)", "formula": "PdSe2", "defect": "Al on a site of Pd", "symbol": "Al_Pd", "series": ["Atoms on a site of Pd, in monolayer PdSe₂, with what is put in changing", "Monolayers with Al on the site of a cation, with the host changing"], "method": "Plane-wave PAW DFT in our DFT code, on a free-standing monolayer that repeats only in its plane, with no symmetry and no vibrations. r²SCAN+rVV10 made 83 rough relaxations in a cell of 48 sites at one k-point, from different sites, remade bonds, random moves and net spins, and from the lowest neutral shapes among 120 relaxations in a learned potential. The search had no starts from the learned potential PET-MAD. In 3,051 other cases its starts gave a neutral form over 0.1 eV (4% of a typical gap) below the other first starts' in 1.0%, and such a form of another defect in 2.4%. That test covered only neutral states. r²SCAN+rVV10 relaxed the lowest few at each charge in the main cell of 72 sites at Γ, and HSE06, which has no dispersion here, relaxed the lowest few of those, and each charge's shape at the next. r²SCAN+rVV10 also tried HSE06's lowest. rev-vdW-DF2 relaxed only r²SCAN+rVV10's lowest, or failing that HSE06's. Each of these three functionals has its own lattice, which is held. Forces were brought under 0.025 eV/Å. The charges from −2 to +2 were tried. The screened hybrid is a single point on HSE06's structure. It is r²SCAN with a share of exact exchange that follows the sheet's calculated screening, from 7% at short range to 100% at long range. Spin–orbit coupling is only in the values that name it, which are single points with any moment along the normal. Each listed charge's lowest state in the main cell was tested by our DFT code's search for lower electronic states. A charged cell is corrected to a lone defect by our own form of the dielectric-slab correction (after Komsa and others, Phys. Rev. X 4, 031044), with r²SCAN+rVV10's static polarisabilities and the far atoms' potentials. The large cell has 180 sites.", "lab_check_and_known_error": "This kind missed its lab check for levels, sites and ionisation energies, and passed it for the type of doping. The levels were measured by tunnelling in Mo and W dichalcogenides on substrates, while these sheets are free, and are themselves uncertain by 0.1 to 0.35 eV. With spin–orbit shifts added, HSE06's one-electron levels missed 21 measured depths by 0.30 eV on average (14% of the gap, against a mark of 10%), mostly by being shallower, and ordered 87% of clearly different pairs rightly. Its charge transition levels missed 12 by 0.29 eV (15%), the screened hybrid's by 0.27 (14%), and both ordered only 55% rightly. HSE06 had the measured type of doping in 24 of 26 cases, and the site, shape or spin in 10 of 14, some of them measured on thicker crystals, and two hosts' ionisation energies missed by 3% on average. Before doubtful measurements were set aside those were 25 of 29, 10 of 15 and, for three hosts, 6%. No formation energy was checked against a measurement. In r²SCAN+rVV10, and mostly in Mo and W dichalcogenides, a cell about twice as large moved formation energies and levels by 0.02 eV on average (under 1% of the mean energy or gap), though a shallow carrier's can move by 0.2. In that functional VASP repeated 49 formation energies to 0.02 eV on average (0.7% of their mean size), and 99 levels to under 0.01 eV (0.3% of the gap). In 59 cases from across this kind, a search with three times the starts found an HSE06 state that was over 0.1 eV lower (4% of a typical gap) at 10 of 195 charges, by up to 0.85 eV, though at none in a Mo or W dichalcogenide.", "definitions": "A defect counts as named while its guests stay near their sites and no other atom leaves its own by most of a bond. Other defects of the same atoms, such as swaps, weren't searched in full. Charge transition levels are thermodynamic, between the lowest shapes and spins found at each charge, and include the weakly screened energy of charging a sheet in vacuum. Of the band gaps, only the screened hybrid's and G₀W₀'s have that energy too, so a level just beyond another method's edge (a negative depth) can be inside a free sheet's gap. The screened hybrid's depths can be a few tenths of an eV too large, as its gap is mostly wider than G₀W₀'s and lacks spin–orbit coupling. A substrate or a dielectric would narrow the gap, and make donors and acceptors shallower. A carrier spreads over the cell if its mean weight on the outer half of the atoms is over 60% of that on all. A charge that is only such a carrier isn't counted, and a method that doesn't hold a charge has no value for its levels. A defect that is positive at mid-gap acts as a donor, and one that is negative as an acceptor, while a neutral one may still be a deep trap. There two charges are given where a level lies within 0.1 eV, and a neutral defect's spread carrier counts as given up. The screening length is 2π times the in-plane polarisability. One-electron levels are Kohn–Sham eigenvalues above that method's valence band, aligned by the far atoms with no charge correction. They're among the ten bands on either side of the last filled one, less those that spread over the cell. Without spin or spin–orbit coupling each holds two electrons. HSE06's solid reservoirs have r²SCAN+rVV10's cells, which are scaled to its own minimum unless they hold layers, chains or molecules. In a limit that is rich in one of the host's elements, the monolayer sets the other's, and no further compound is considered. A method in which the monolayer is unstable against its elements has no such limits. Heights count from the bent sheet, and nearest atoms are in Å from the defect's middle, with z along the normal. Moments are Hirshfeld's. A small v is a vacancy.", "notes": ["HSE06 suits metals poorly, so its formation energies that rest on metallic Pd are less sure, though the levels don't rest on that. In HSE06, r²SCAN+rVV10 and rev-vdW-DF2 that metal has a cohesion of about 3.0, 4.4 and 4.0 eV an atom.", "Al_Pd(0) is counted, in r²SCAN+rVV10 and the runs that start from it, with another shape. There: One Se lies 1.02 Å outwards and 0.59 Å sideways from a site of Se, with 1 Al at 2.36 Å and 1 Pd at 2.46 Å. From it, that site's other neighbours are 1 Se at 3.34 Å. One Al lies 0.18 Å along the normal and 1.25 Å sideways from a site of Pd, with 4 Se at 2.36, 2.46, 2.48 and 2.50 Å. From it, that site's other neighbours are 1 Se at 3.84 Å. Those two sites are 2.45 Å apart. The sheet bends by 0.3 Å across the cell.", "At the charge +2, r²SCAN+rVV10 didn't hold a further hole at the defect.", "In r²SCAN+rVV10 the level to the charge -2 lies well inside the conduction band, and isn't listed."], "host_values": {"lattice_constants_Å": {"HSE06": [5.681, 5.846], "r²SCAN+rVV10": [5.642, 5.846], "rev-vdW-DF2": [5.678, 5.882]}, "bonds_in_HSE06_Å": {"Se–Se": [2.37], "Pd–Se": [2.43, 2.44]}, "band_gap_eV": {"HSE06": 2.21, "screened hybrid": 2.8, "r²SCAN+rVV10": 1.61, "rev-vdW-DF2": 1.39, "r²SCAN+rVV10 with spin–orbit coupling": 1.6, "G₀W₀ from r²SCAN, on HSE06's structure": 2.54}, "valence_band_from_the_vacuum_eV": {"HSE06": -5.97, "screened hybrid": -6.3, "r²SCAN+rVV10": -5.61, "rev-vdW-DF2": -5.6, "r²SCAN+rVV10 with spin–orbit coupling": -5.61}, "static_screening_length_in_r²SCAN+rVV10_Å": 28.5, "formation_energy_eV_per_formula_unit": {"HSE06": -1.3, "r²SCAN+rVV10": -0.51, "rev-vdW-DF2": -0.38}}, "formation_energy_when_neutral_eV": {"caution": "Some of these results are doubtful; see the notes after them.", "from fcc Al and fcc Pd": {"HSE06": 1.14, "r²SCAN+rVV10": 0.63, "rev-vdW-DF2": 0.61, "r²SCAN+rVV10 in the large cell": 0.62}, "on the two limits": "They are lower bounds, since a guest's own compounds with the host's elements may form first, which can raise them by several eV.", "Se-rich, with Al from fcc Al": {"HSE06": -0.16, "r²SCAN+rVV10": 0.13, "rev-vdW-DF2": 0.23}, "Pd-rich, with Al from fcc Al": {"HSE06": 1.14, "r²SCAN+rVV10": 0.63, "rev-vdW-DF2": 0.61}, "notes_on_the_results": {"caution": ["At the charge 0, r²SCAN+rVV10 has another shape or spin than HSE06, and rev-vdW-DF2 starts from that."]}}, "charge_with_the_Fermi_level_at_mid_gap": {"HSE06": "+1 or 0", "screened hybrid": "+1 or 0", "r²SCAN+rVV10": "0 or -1", "rev-vdW-DF2": "0 or -1"}, "charges_stable_within_the_gap": {"HSE06": [1, 0, -1], "screened hybrid": [1, 0, -1]}, "charge_transition_levels": [{"transition": "(+1/0)", "caution": "Some of these results are doubtful; see the notes after them.", "from_the_vacuum_eV": {"HSE06": -4.84, "screened hybrid": -4.96, "r²SCAN+rVV10": -4.94, "rev-vdW-DF2": -5.01, "r²SCAN+rVV10 with spin–orbit coupling": -4.94, "r²SCAN+rVV10 in the large cell": -4.96}, "above_the_valence_band_eV": {"HSE06": 1.13, "screened hybrid": 1.34, "r²SCAN+rVV10": 0.67, "rev-vdW-DF2": 0.59, "r²SCAN+rVV10 with spin–orbit coupling": 0.66, "r²SCAN+rVV10 in the large cell": 0.65}, "below_the_conduction_band_eV": {"HSE06": 1.08, "screened hybrid": 1.47, "r²SCAN+rVV10": 0.94, "rev-vdW-DF2": 0.8, "r²SCAN+rVV10 with spin–orbit coupling": 0.94, "r²SCAN+rVV10 in the large cell": 0.96}, "notes_on_the_results": {"caution": ["At the charge 0, r²SCAN+rVV10 has another shape or spin than HSE06, and rev-vdW-DF2 starts from that."]}}, {"transition": "(0/-1)", "caution": "Some of these results are doubtful; see the notes after them.", "from_the_vacuum_eV": {"HSE06": -4.7, "screened hybrid": -4.75, "r²SCAN+rVV10": -4.79, "rev-vdW-DF2": -4.85, "r²SCAN+rVV10 with spin–orbit coupling": -4.79, "r²SCAN+rVV10 in the large cell": -4.79}, "above_the_valence_band_eV": {"HSE06": 1.28, "screened hybrid": 1.55, "r²SCAN+rVV10": 0.82, "rev-vdW-DF2": 0.74, "r²SCAN+rVV10 with spin–orbit coupling": 0.82, "r²SCAN+rVV10 in the large cell": 0.82}, "below_the_conduction_band_eV": {"HSE06": 0.93, "screened hybrid": 1.25, "r²SCAN+rVV10": 0.79, "rev-vdW-DF2": 0.65, "r²SCAN+rVV10 with spin–orbit coupling": 0.79, "r²SCAN+rVV10 in the large cell": 0.79}, "notes_on_the_results": {"caution": ["At the charge 0, r²SCAN+rVV10 has another shape or spin than HSE06, and rev-vdW-DF2 starts from that."]}}], "agreement_of_the_methods": "HSE06, r²SCAN+rVV10 and rev-vdW-DF2 agree on the sign of the formation energy from the elements, and span 0.53 eV, or 46% of the largest. HSE06, screened hybrid, r²SCAN+rVV10 and rev-vdW-DF2 agree on its charge at mid-gap, though a level lies close to there. From the vacuum, the 4 functionals' (+1/0) levels span 0.17 eV, or 8% of HSE06's gap. From the vacuum, the 4 functionals' (0/-1) levels span 0.15 eV, or 7% of HSE06's gap.", "states": [{"charge": 1, "method": "HSE06", "net_spin_μB": 0, "structure": "One Al lies on a site of Pd, with 4 Se at 2.47 (×2) and 2.51 (×2) Å.", "Bader_charges_e": ["Al +2.12"], "one_electron_levels_in_the_gap_eV": {"HSE06": ["1.89: empty, 54% on Se, 25% on Pd, 21% on Al", "2.03 (×2): empty, 62% on Se, 35% on Pd"], "r²SCAN+rVV10 with spin–orbit coupling": ["1.31 (×2): empty", "1.40 (×2): empty", "1.44 (×2): empty"]}, "charge_correction_eV": 0.69, "nearest_atoms": ["Al 0.00 0.00 0.00", "Se -0.59 2.26 0.79", "Se 0.59 -2.26 -0.80", "Se -2.23 -0.71 0.88", "Se 2.24 0.71 -0.88", "Se -3.43 0.69 -0.62", "Se 3.43 -0.70 0.63", "Se -0.61 -3.62 0.74", "Se 0.62 3.63 -0.74"]}, {"charge": 0, "method": "HSE06", "net_spin_μB": 1, "structure": "One Al lies 0.11 Å along the normal and 0.18 Å sideways from a site of Pd, with 4 Se at 2.35, 2.47, 2.49 and 2.52 Å. Of the host's atoms, these have drawn apart: Se–Se from 2.37 to 3.01 Å. The sheet bends by 0.3 Å across the cell.", "largest_moments_μB": ["Se 0.54", "Se 0.30"], "Bader_charges_e": ["Al +2.13"], "one_electron_levels_in_the_gap_eV": {"HSE06": ["0.59: up, filled, 83% on Se, 14% on Pd", "2.12: up, empty, 56% on Se, 39% on Pd", "2.04: down, empty, 75% on Se, 21% on Pd", "2.12: down, empty, 56% on Se, 39% on Pd"], "r²SCAN+rVV10 with spin–orbit coupling": ["0.23 (×2): filled", "0.53: empty", "1.45: empty", "1.56 (×2): empty"]}, "nearest_atoms": ["Al 0.00 0.00 -0.21", "Se -2.27 -0.81 0.52", "Se 1.95 0.65 -1.35", "Se 0.67 -2.35 -0.59", "Se -0.68 2.18 0.80", "Se 0.41 3.53 -0.84", "Se -3.57 0.63 -0.82", "Se 3.43 -0.84 0.80", "Se -0.75 -3.74 0.72"], "next_states_found": [{"higher_by_eV": {"HSE06": 0.13}, "net_spin_μB": 1, "structure": "One Se lies 1.02 Å outwards and 0.49 Å sideways from a site of Se, with 1 Al at 2.35 Å and 1 Pd at 2.46 Å. From it, that site's other neighbours are 1 Se at 3.23 Å. One Al lies 0.18 Å along the normal and 1.14 Å sideways from a site of Pd, with 4 Se at 2.35, 2.49 (×2) and 2.50 Å. From it, that site's other neighbours are 1 Se at 3.73 Å. Those two sites are 2.44 Å apart. The sheet bends by 0.3 Å across the cell."}]}, {"charge": -1, "method": "HSE06", "net_spin_μB": 0, "structure": "One Se lies 1.40 Å outwards and 0.51 Å sideways from a site of Se, with 1 Al at 2.28 Å and 1 Pd at 2.49 Å. From it, that site's other neighbours are 1 Se at 3.88 Å. One Al lies 0.42 Å inwards and 0.87 Å sideways from a site of Se, with 4 Se at 2.28, 2.45, 2.55 and 2.67 Å and 1 Pd at 3.11 Å. A site of Pd is empty, and around it Se–Se is 3.51 and 3.86 Å, against 3.33 and 3.55 Å in the perfect sheet. Those two sites are 2.44 Å apart. The sheet bends by 0.5 Å across the cell.", "Bader_charges_e": ["Se -0.99", "Al +2.11"], "one_electron_levels_in_the_gap_eV": {"HSE06": ["0.38: filled, 80% on Se, 19% on Pd", "0.48: filled, 87% on Se, 11% on Pd"], "r²SCAN+rVV10 with spin–orbit coupling": ["0.34 (×2): filled", "0.47 (×2): filled"]}, "charge_correction_eV": 0.73, "nearest_atoms": ["Se 1.04 0.72 -2.41", "Al 0.22 -0.24 -0.51", "Se -1.54 1.59 0.30", "Se 2.05 -1.12 0.85", "Pd 1.56 2.55 -0.79", "Se -0.51 -2.64 -0.98", "Se -3.55 -1.22 0.93", "Se 3.62 1.78 0.26", "Se -0.71 3.21 -1.25", "Pd 4.30 -0.48 -0.11", "Pd 1.59 -3.39 0.01", "Se -4.67 0.10 -0.65", "Se -1.80 -3.93 0.59"], "next_states_found": [{"higher_by_eV": {"HSE06": 0.58}, "net_spin_μB": 0, "structure": "One Se lies 1.06 Å outwards and 0.48 Å sideways from a site of Se, with 1 Al at 2.30 Å and 1 Pd at 2.50 Å. From it, that site's other neighbours are 1 Se at 3.99 Å. One Al lies 0.34 Å along the normal and 0.30 Å sideways from a site of Pd, with 4 Se at 2.30, 2.45, 2.51 and 2.53 Å. Those two sites are 2.44 Å apart. The sheet bends by 0.5 Å across the cell."}]}], "lowest_neutral_shapes_of_the_search": [{"method": "r²SCAN+rVV10, roughly, in the small cell", "above_the_lowest_eV": 0.0, "net_spin_μB": 1, "structure": "One Al lies 0.11 Å along the normal and 0.18 Å sideways from a site of Pd, with 4 Se at 2.36, 2.47, 2.49 and 2.53 Å. Of the host's atoms, these have drawn apart: Se–Se from 2.39 to 3.05 Å. The sheet bends by 0.3 Å across the cell."}, {"method": "r²SCAN+rVV10, roughly, in the small cell", "above_the_lowest_eV": 0.01, "net_spin_μB": 1, "structure": "One Se lies 1.03 Å outwards and 0.58 Å sideways from a site of Se, with 1 Al at 2.35 Å and 1 Pd at 2.45 Å. From it, that site's other neighbours are 1 Se at 3.34 Å. One Al lies 0.17 Å along the normal and 1.26 Å sideways from a site of Pd, with 4 Se at 2.35, 2.48 (×2) and 2.51 Å. From it, that site's other neighbours are 1 Se at 3.84 Å. Those two sites are 2.45 Å apart. The sheet bends by 0.2 Å across the cell."}, {"method": "r²SCAN+rVV10, roughly, in the small cell", "above_the_lowest_eV": 0.08, "net_spin_μB": 1, "structure": "One Al lies 0.32 Å along the normal and 0.15 Å sideways from a site of Pd, with 4 Se at 2.45, 2.51 (×2) and 2.55 Å."}], "run_times": ["r²SCAN+rVV10 single point in our DFT code (48 atoms): 26 s on 4 vCPUs (AMD EPYC).", "r²SCAN+rVV10 rough relaxations of the search, up to eight in turn, in our DFT code, 19 runs (48 atoms): 170 to 2,661 s each on 4 vCPUs (AMD EPYC 9755).", "relaxations with a learned potential, and not DFT (48 atoms): 5 s on one shared H100.", "r²SCAN+rVV10 single point in our DFT code, 5 runs (72 atoms): 30 to 134 s each on 16 vCPUs (AMD EPYC, AMD EPYC 9755).", "r²SCAN+rVV10 relaxation in our DFT code, 11 runs (72 atoms): 100 to 783 s each on 16 vCPUs (AMD EPYC 9755).", "HSE06 single point in our DFT code (72 atoms): 16 s on one H200.", "HSE06 relaxation in our DFT code, 9 runs (72 atoms): 13 to 27 s each on one H100.", "r²SCAN+rVV10 search for a lower electronic state in our DFT code, 5 runs (72 atoms): 279 to 347 s each on 16 vCPUs (AMD EPYC 9755).", "HSE06 search for a lower electronic state in our DFT code, 4 runs (72 atoms): 25 to 40 s each on one H100.", "screened hybrid single point in our DFT code (72 atoms): 26 s on one H200.", "screened hybrid single point with a search for a lower electronic state in our DFT code, 3 runs (72 atoms): 44 to 67 s each on one H100.", "rev-vdW-DF2 single point in our DFT code (72 atoms): 23 s on 16 vCPUs (AMD EPYC).", "rev-vdW-DF2 relaxation with a search for a lower electronic state in our DFT code, 3 runs (72 atoms): 93 to 442 s each on 16 vCPUs (AMD EPYC 9755).", "r²SCAN+rVV10 spin–orbit single point in our DFT code (72 atoms): 11 s on one H200.", "r²SCAN+rVV10 spin–orbit single point with a search for a lower electronic state in our DFT code, 3 runs (72 atoms): 17 to 31 s each on one H100.", "r²SCAN+rVV10 single point in our DFT code (180 atoms): 16 s on one H200.", "r²SCAN+rVV10 relaxation in our DFT code, 3 runs (180 atoms): 17 to 58 s each on one H100."]}